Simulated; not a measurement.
{"formula": "MnZn6", "space_group": "R-3m", "property": "altermagnetism and spin splitting", "method": {"name": "r²SCAN", "program": "dft", "known_error": "Its classing of a given order agreed with a second analysis for all 137 antiferromagnets in our tests, so it is as sure as the calculated order and structure."}, "notes": ["The remaining notes are on the crystal's structure and ground state.", "r²SCAN can give a metal moments that are too large, or that the real one lacks, and can choose the wrong order."], "structure": {"cell": {"a": 4.205, "c": 20.365}, "sites": [["Mn", "3a", 0, 0, 0], ["Zn", "6c", 0, 0, 0.1302], ["Zn", "6c", 0, 0, 0.2543], ["Zn", "6c", 0, 0, 0.386]], "relaxed_in": "r²SCAN", "starting_structure": "a calculated one from the Alexandria database"}, "values": {"is_altermagnet": false, "largest_spin_moment_within_a_sphere_μB": 3.66}, "ground_state": {"method": "r²SCAN", "program": "dft", "energy_above_hull_meV_per_atom": 12, "magnetic_order": "antiferromagnetic"}, "notes_on_the_results": {"notes": ["In the calculated order, spins are parallel out to 4.21 Å, and opposed in all of the Mn–Mn pairs at 7.21 Å and in none at 7.28 Å. The real crystal's pattern can be another.", "It isn't an altermagnet, since a translation takes one spin's atoms to the other's, which makes the two spins' bands the same at every k-point. None of the orders that were searched is one."]}}